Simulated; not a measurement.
{"formula": "Ca2HfNbN4", "space_group": "P2/m", "property": "relaxed structure and formation energy", "method": {"name": "r²SCAN", "program": "dft", "known_error": "On compounds other than oxides and halides in our tests, it missed measured formation enthalpies by 0.06 eV per atom and volumes by 1.6% on average. Its competing phases and elements may have used any of our builds. Put on one zero, their energies agreed within 0.13 meV per atom in nine of ten, but about one magnetic run in fifty ended in another state."}, "notes": ["A learned potential took the relaxation's first steps, and DFT finished it. No distortion of lower symmetry was looked for, except any that an order of spins or orbitals brings, so the crystal may be unstable against one.", "The values with spin–orbit coupling rest on a further run, with no atom moved. All the others leave it out.", "The hull is built from a list of measured and predicted phases of these elements, in the same method. Most of those were relaxed by a learned potential and then loosely by DFT, which in a few left the potential's cell as it was.", "In our tests the cohesive energies of 22 transition metals missed by 0.4 eV per atom on average, and a compound carries its elements' errors in proportion.", "The states at the Fermi level are averaged over about 0.1 eV.", "A label such as Ca1 counts that element's sites, in the structure's order.", "Through its 6 N, Ca1 shares edges with 6 Ca, 4 Hf and 2 Nb, and corners with 6 Nb. Through its 6 N, Ca2 shares edges with 6 Ca, 2 Hf and 4 Nb, and corners with 6 Hf. Through its 6 N, Hf shares edges with 6 Ca, 2 Hf and 4 Nb, and corners with 6 Ca. Through its 6 N, Nb shares edges with 6 Ca, 4 Hf and 2 Nb, and corners with 6 Ca.", "The formation energy is relative to fcc Ca, hcp Hf, bcc Nb and N₂ molecules.", "Our list of phases has no other structure of this formula, so none was compared."], "structure": {"cell": {"a": 5.588, "b": 3.222, "c": 5.857, "beta": 108.44}, "sites": [["Ca", "1a", 0, 0, 0], ["Ca", "1e", 0.5, 0.5, 0], ["Hf", "1f", 0, 0.5, 0.5], ["Nb", "1g", 0.5, 0, 0.5], ["N", "2m", 0.2436, 0, 0.7123], ["N", "2n", 0.2659, 0.5, 0.2863]], "relaxed_in": "r²SCAN", "before_relaxation": {"source": "a calculated one from the Alexandria database", "space_group": "P2/m", "cell": {"a": 5.62, "b": 3.239, "c": 5.888, "beta": 108.44}, "sites": [["Ca", "1a", 0, 0, 0], ["Ca", "1e", 0.5, 0.5, 0], ["Hf", "1f", 0, 0.5, 0.5], ["Nb", "1g", 0.5, 0, 0.5], ["N", "2m", 0.2417, 0, 0.7126], ["N", "2n", 0.2646, 0.5, 0.2851]]}}, "values": {"formation_energy_eV_per_atom": -1.592, "energy_above_hull_meV_per_atom": 14, "cohesive_energy_eV_per_atom": 6.11, "band_gap_eV": 0.0, "states_at_fermi_level_per_eV_per_atom": 0.22, "unenhanced_sommerfeld_coefficient_mJ_per_K2_per_mol_of_atoms": 0.52, "density_g_per_cm3": 6.77, "volume_Å3_per_atom": 12.5, "magnetic_order": "none", "formation_energy_with_spin_orbit_eV_per_atom": -1.591, "band_gap_with_spin_orbit_eV": 0.0, "states_at_fermi_level_with_spin_orbit_per_eV_per_atom": 0.22, "dimensions_of_bonding": 3, "is_polar": false, "nearest_neighbours_Å": {"Nb–N": 2.17, "Hf–N": 2.22, "Ca–N": 2.43}, "neighbours": {"Ca1": "6 N (4 at 2.46 and 2 at 2.48 Å) [CaN₆ octahedron, angles 82 to 98°]", "Ca2": "6 N (2 at 2.43 and 4 at 2.44 Å) [CaN₆ octahedron, angles 81 to 99°]", "Hf": "6 N at 2.22 Å, 2 Hf at 3.22 Å and 4 Nb at 3.23 Å [HfN₆ octahedron, angles 85 to 95°]", "Nb": "6 N (2 at 2.17 and 4 at 2.20 Å), 2 Nb at 3.22 Å and 4 Hf at 3.23 Å [NbN₆ octahedron, angles 86 to 94°]", "N1": "1 Nb at 2.17 Å, 2 Hf at 2.22 Å and 3 Ca (2 at 2.44 and 1 at 2.48 Å)", "N2": "2 Nb at 2.20 Å, 1 Hf at 2.22 Å and 3 Ca (1 at 2.43 and 2 at 2.46 Å)"}, "shortest_distances_of_other_pairs_Å": {"Ca–Ca": 3.22, "Ca–Hf": 3.34, "Ca–Nb": 3.34}, "lowest_mixture_of_other_formulas": [{"formula": "CaHfN2", "space_group": "R-3m", "share_of_atoms": 0.5, "formation_energy_eV_per_atom": -1.818, "structure_is_from": "the Materials Project"}, {"formula": "Ca2NbN3", "space_group": "Cmc2_1", "share_of_atoms": 0.375, "formation_energy_eV_per_atom": -1.413, "structure_is_from": "our own calculations"}, {"formula": "NbN", "space_group": "P-62m", "share_of_atoms": 0.125, "formation_energy_eV_per_atom": -1.338, "structure_is_by_analogy": true}], "energy_above_that_mixture_meV_per_atom": 14}, "notes_on_the_results": {"notes": ["No lower state came from starting with parallel or opposed spins."]}, "run_times": {"relaxation_and_ground_state": ["The learned potential PET-MAD, first guess at the structure, which DFT may not use (8 atoms): 14 s on 4 vCPUs (AMD EPYC).", "r²SCAN single point, 7 runs (8 atoms): from 9 s (100 k-points, spin-polarised) to 18 s (320 k-points, spin-polarised, light settings) on 4 vCPUs (AMD EPYC), summing to 87 s.", "r²SCAN single point, 5 runs: from 7 s (8 atoms, 896 k-points) to 15 s (16 atoms, 160 k-points, spin-polarised, light settings) on 16 vCPUs (AMD EPYC), summing to 61 s.", "r²SCAN relaxation, 2 runs (8 atoms): 8 s (384 k-points, 5 steps) and 13 s (896 k-points, 4 steps) on 16 vCPUs (AMD EPYC).", "r²SCAN single point with band energies (8 atoms, 420 k-points, bands at 540 k-points): 9 s on 16 vCPUs (AMD EPYC).", "r²SCAN single point with density of states (8 atoms, 250 k-points, 2,000-point k-mesh for the density of states): 9 s on 16 vCPUs (AMD EPYC).", "r²SCAN+SOC single point with density of states (8 atoms, 250 k-points, 2,000-point k-mesh for the density of states): 46 s on 16 vCPUs (AMD EPYC).", "Together these used 46 vCPU-minutes."]}}